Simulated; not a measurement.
{"formula": "AgZn3InS5", "space_group": "P1", "property": "point defect", "of": {"defect": "Zn on Ag's site", "site": ["Ag", "1a", 0.498, 0.5224, 0.6046]}, "method": {"name": "r²SCAN supercell at one k-point, searched from several starting structures in PBEsol, corrected for its size, and set against HSE06's band edges", "program": "VASP 6.6.1, with our DFT code for the band edges and the permittivity, and pydefect 0.10.1 for the correction", "known_error": "This sort of defect wasn't checked systematically, but donors' levels deeper than 0.1 eV were 0.4 eV from measured ones on average, and anion vacancies' 0.6 eV; formation energies were 0.5 eV off for Schottky and Frenkel pairs, nearly all in halides, and a like calculation of neutral oxygen vacancies was 0.8 eV off."}, "notes": ["Charges from +1 to −1 were calculated, in a supercell of 80 atoms whose images lie 12.2 Å apart. There, at one mean-value k-point, away from Γ, VASP relaxed twelve defect structures with PBEsol, and then, with r²SCAN, the best at each charge that the defect held. A relaxation stops, often at its first step in the second functional, once it is predicted to gain under 4 meV more in the first or 8 meV in the second, and that gain is counted. One that runs out of steps may have up to 50 meV left. The size correction (after Kumagai and Oba) uses a static permittivity of 8.7 to 9.1 by axis. Of two sites it is on the one that is lowest at a charge of +1, by 0.09 eV in PBEsol. Its other charges were started only there, and on another site its levels may differ.", "The remaining notes are on the crystal's structure and ground state.", "r²SCAN puts Cu's and Ag's filled d levels too high, so such a compound's gap is typically 0.6 to 1.1 eV too narrow, and can close."], "caution": "Some of these results are doubtful; see the notes after them.", "structure": {"cell": {"a": 6.433, "b": 6.788, "c": 10.397, "alpha": 70.84, "beta": 89.95, "gamma": 89.91}, "sites": [["Ag", "1a", 0, 0, 0], ["Ag", "1a", 0.498, 0.5224, 0.6046], ["Zn", "1a", 0.0013, 0.1942, 0.5921], ["Zn", "1a", 0.4951, 0.9396, 0.7926], ["Zn", "1a", 0.4966, 0.3366, 0.0077], ["Zn", "1a", 0.496, 0.1272, 0.4069], ["Zn", "1a", 0.9893, 0.3921, 0.2111], ["Zn", "1a", 0.9945, 0.8012, 0.4052], ["In", "1a", 0.4966, 0.7371, 0.1987], ["In", "1a", 0.9962, 0.603, 0.803], ["S", "1a", 0.3585, 0.8151, 0.3969], ["S", "1a", 0.3602, 0.1768, 0.5982], ["S", "1a", 0.3605, 0.3867, 0.2072], ["S", "1a", 0.3802, 0.6019, 0.8181], ["S", "1a", 0.3932, 0.0177, 0.9891], ["S", "1a", 0.8579, 0.9498, 0.785], ["S", "1a", 0.8591, 0.3456, 0.0143], ["S", "1a", 0.8622, 0.1266, 0.4004], ["S", "1a", 0.8807, 0.7168, 0.2165], ["S", "1a", 0.8926, 0.5239, 0.596]], "relaxed_in": "r²SCAN", "starting_structure": "a calculated one from the Materials Project"}, "values": {"host_band_gap_eV": 2.41, "stable_charges": [1, 0], "transition_levels": [{"charges": "+1/0", "above_valence_band_eV": 2.37, "below_conduction_band_eV": 0.03, "kind": "shallow donor"}], "formation_energy_with_fermi_level_at_valence_band_top_eV": {"+1": -1.08, "0": 1.29, "-1": 3.91}, "formation_energy_with_fermi_level_in_mid_gap_eV": 0.12, "growth_for_these_energies": {"favours_the_defect": "most", "chemical_potentials_from_elements_at_0_K_eV": {"Zn": -1.28, "Ag": 0.0}, "in_equilibrium_with": ["the phases into which the crystal would decompose, in its place", "elemental Ag", "solid ZnS from the Materials Project", "solid AgInS₂ from the Materials Project", "solid AgIn₅S₈ from the Materials Project"]}, "opposite_growth": {"chemical_potentials_from_elements_at_0_K_eV": {"Zn": -1.93, "Ag": -0.17}, "in_equilibrium_with": ["the phases into which the crystal would decompose, in its place", "solid ZnS from the Materials Project", "solid AgS₂ (structure by analogy)", "solid Ag₂S from the Materials Project"], "adds_to_formation_energy_eV": 0.48}}, "ground_state": {"method": "r²SCAN", "program": "our DFT code", "energy_above_hull_meV_per_atom": 15, "magnetic_order": "none"}, "notes_on_the_results": {"notes": ["Aligned by the mean electrostatic potential, HSE06's valence-band top lies 0.48 eV below r²SCAN's, and its conduction-band bottom 0.19 eV above r²SCAN's, whose gap is 1.74 eV with the supercell's settings. Unless it is said below, a deep level stays put while those edges move, so its depth changes by that edge's shift.", "The level (+1/0) is shallow: no deeper state of its electron was found by a search that began in PBEsol, and a hydrogen-like model with a calculated band mass of 0.2 free-electron masses binds it by roughly 0.034 eV. No negative state was found to be stable in the gap (though the crossing (+1/−1) lies only 0.09 eV inside the conduction band).", "At a charge of +1, it has 4 S at 2.35 to 2.39 Å, where Ag had 4 S at 2.53 to 2.57 Å.", "At a charge of −1 it or the atoms near it can rearrange, but the best such structure that was found misses being stable by 0.21 eV where it comes nearest: it has 4 S at 2.31 to 2.44 Å, where Ag had 4 S at 2.53 to 2.57 Å, and one S atom has moved 1.0 Å away from the defect's site.", "These energies put the crystal 15 meV per atom above its competing phases of other formulas, which is within the functional's error, so it is taken as level with them, which narrows the chemical potentials' range or fixes them.", "At a charge of −1 the extra electrons spread widely from each of the search's usual starting structures that settled in PBEsol, whose conduction band lies too low. So four distorted starting structures were relaxed again at a k-point where that band lies 0.40 eV higher. The lowest structure that kept those electrons localised was relaxed in r²SCAN at the usual k-point, and kept them there too.", "With the Fermi level less than 1.08 eV above the valence-band top its energy is below zero, so it would form until it had pushed the Fermi level back.", "Only the nearest neighbours are listed, so longer bonds may be left out. HSE06 often makes so wide a gap too narrow, by a few tenths of an eV or, in the widest, by over 2 eV, so levels may lie further from one edge or both than is given, and one just inside the true gap may be missed. The edges' error also passes into the formation energies of charged states, and of those with a shallow or localised carrier."]}, "run_times": {"this_property": ["Our DFT code, r²SCAN single point (20 atoms, 24 k-points): 15 s on 4 vCPUs (AMD EPYC).", "Our DFT code, HSE06 single point (20 atoms, 24 k-points): 79 s on 32 vCPUs (AMD EPYC).", "Our DFT code, r²SCAN single point with band energies (20 atoms, 54 k-points, bands at 4 k-points): 31 s on 4 vCPUs (AMD EPYC).", "Our DFT code, r²SCAN DFPT Γ-point phonons, permittivity and Born charges with their ground state (20 atoms, 36 k-points, further k-points of its own for the field's response): 11 s on one H100 GPU.", "pydefect, finite-size charge corrections, 18 runs: 2 s each on 4 vCPUs (AMD EPYC), summing to 36 s.", "Its runs, timed or not, include those on the perfect crystal, and any on an element, but not those behind its hull of competing phases."]}}